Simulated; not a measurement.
{"formula": "Mg3ZnGa4", "space_group": "C2/m", "property": "Bader charges", "method": {"name": "r²SCAN, with Bader's analysis of the density", "program": "our DFT code", "known_error": "In our tests on over 100 crystals, our DFT code's and VASP's mean charges of an element differed by 0.01 e in the median, and by about 0.3 e at most, in perchlorates, where our DFT code's match a calculation with all the electrons."}, "notes": ["Sites are numbered by element in the order of the structure's list, and are given only where an element's atoms differ by 0.05 e or more.", "A Bader charge is not an oxidation state: in a salt it's usually smaller, and in an alloy it also counts how the atoms share the space.", "Our own script averages the atoms' charges, and gives any maximum of the density on a bond between two like atoms of a non-metal or metalloid to those atoms.", "Electrons between the atoms, as in an electride, count as an atom's unless the density has a maximum there."], "structure": {"cell": {"a": 19.71, "b": 4.236, "c": 3.609, "beta": 96.66}, "sites": [["Mg", "2a", 0, 0, 0], ["Mg", "4i", 0.1342, 0, 0.6011], ["Zn", "2d", 0, 0.5, 0.5], ["Ga", "4i", 0.2736, 0, 0.7793], ["Ga", "4i", 0.4031, 0, 0.9186]], "relaxed_in": "r²SCAN", "starting_structure": "a calculated one from the Alexandria database"}, "values": {"mean_charges_e": {"Mg": 1.53, "Zn": -0.84, "Ga": -0.94}, "charges_of_unlike_sites_e": {"Ga1": -0.44, "Ga2": -1.43}, "mean_basin_volumes_Å3": {"Mg": 7.0, "Zn": 22.2, "Ga": 26.6}}, "ground_state": {"method": "r²SCAN", "program": "our DFT code", "energy_above_hull_meV_per_atom": 104, "magnetic_order": "none"}, "run_times": {"this_property": ["Our DFT code, r²SCAN single point with Bader charges (8 atoms, 630 k-points): 10 s on 16 vCPUs (AMD EPYC)."]}}